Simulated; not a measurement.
{"formula": "PtCOCl2", "space_group": "P4_2/m", "property": "effective masses", "method": {"name": "r²SCAN+rVV10 without spin–orbit coupling or phonons, as the bare bands' conductivity masses, averaged over each edge's carriers at 300 K", "program": "The DFT code and BoltzTraP2 26.3.1"}, "notes": ["A carrier's mass is the harmonic mean over directions.", "The distance to the next band is the least at one k-point, among the states within 0.1 eV of the edge.", "A density-of-states mass gives the effective density of states at 300 K, and can lie under the conductivity mass where a band isn't parabolic.", "Values are capped at 50 mₑ. A heavier mass is only rough, and the interpolation's noise can make it far too light."], "caution": "Some of these results are doubtful; see the notes after them.", "values": {"electron_mass_mₑ": 7.9, "electron_masses_by_direction_mₑ": {"in the ab plane": 9.7, "along c": 5.8}, "electron_density_of_states_mass_mₑ": 5.1, "effective_density_of_conduction_states_at_300_K_per_cm3": 2.9e+20, "conduction_bottom_at": "M", "distance_to_the_next_conduction_band_eV": 0.0, "hole_mass_mₑ": 3.2, "hole_masses_by_direction_mₑ": {"in the ab plane": "over 50", "along c": 1.1}, "hole_density_of_states_mass_mₑ": 5.4, "effective_density_of_valence_states_at_300_K_per_cm3": 3.2e+20, "valence_top_at": "M", "distance_to_the_next_valence_band_eV": 0.08}, "structure": {"cell": {"a": 10.65, "c": 3.667}, "sites": [["Pt", "4j", 0.1151, 0.3815, 0], ["C", "4j", 0.1234, 0.2112, 0], ["O", "4j", 0.1304, 0.1044, 0], ["Cl", "4j", 0.1063, 0.6037, 0], ["Cl", "4j", 0.3278, 0.3893, 0]], "relaxed_in": "r²SCAN+rVV10", "starting_structure": "a calculated one from the Materials Cloud three-dimensional crystals database, as copied in the data set Massive Atomic Diversity"}, "ground_state": {"method": "r²SCAN+rVV10", "program": "dft", "energy_above_hull_meV_per_atom": 88, "magnetic_order": "none"}, "notes_on_the_results": {"notes": ["Holes, whose edge lies at M: 67 mₑ in the ab plane and 1.09 along c, with a harmonic mean of 3.16. Their density-of-states mass, with all bands and valleys, is 5.43 mₑ. At the edge's own wavevector, the next band lies 0.13 eV lower. Among the states within 0.1 eV of the edge, that vertical distance falls to about 0.08 eV.", "The remaining notes are on the crystal's structure and ground state.", "In our tests on crystals of molecules, so narrow a gap in r²SCAN+rVV10 was typically 25 to 40% narrower than HSE06's."], "on_the_method": {"known_error": "We have no test on crystals of molecules or on bands as narrow as its electrons' and holes', whose masses depend strongly on the functional, and whose real carriers often hop as small polarons."}}, "run_times": {"this_property": ["r²SCAN+rVV10 single point with band energies, 5 runs (20 atoms, 24 k-points): from 13 s (bands at 24 k-points) to 44 s (bands at 320 k-points) on 16 vCPUs, summing to 2.1 min.", "r²SCAN+rVV10 single point with band energies (20 atoms, 24 k-points, bands at 1 k-point): 11 s on 4 vCPUs (AMD EPYC).", "BoltzTraP2, band interpolation and Boltzmann transport (20 atoms, 8 bands, 294 irreducible k-points): 3 s on 4 vCPUs (AMD EPYC).", "Together these used 35 vCPU-minutes."]}}